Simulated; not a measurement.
{"fragment": "CHCHNH2", "formula": "C2H4N", "face": "NiAl(100)", "about": "Part of a network of reactions for the thermal atomic layer deposition of NiAl on itself. The slab was cut from the crystal at rev-vdW-DF2's lattice (a = 2.881 Å), and is 8.6 Å thick, with its lowest 57% of atoms held and Al outermost. In rev-vdW-DF2 its surface energy is 26% above that of the lowest face that was tried, (110), at chemical potentials midway between those of the film's equilibria with its two neighbouring solids. In rev-vdW-DF2's tests of this slab with Cl, CO and an adatom, a finer k-mesh than the energies' moved an energy of adsorption by up to 0.02 eV (1.4%), a wider cell (where the site was the same) by 0.007 eV (0.4%), and more held layers by 0.03 eV (1.9%), where the percentages are of those energies' mean size.", "method": "Plane-wave PAW DFT. rev-vdW-DF2 made the structures and vibrations, from starts that learned potentials proposed, and r²SCAN+rVV10, optB88-vdW and RPBE are single points on those structures. optB88-vdW is close kin to rev-vdW-DF2, so their agreement shows little, and RPBE has no dispersion, so it binds large fragments too weakly. A star marks what is adsorbed. Each fragment is alone in its cell on a clean face, where a film that grows is crowded and rough. Energies are electronic, with no zero-point energy unless they say so. The slab is Al48Ni36, with its lowest 48 atoms held, in a cell of 1.00 nm² by 25 Å, with a dipole correction. Its k-mesh is 2×2 shifted for structures and 3×3 shifted for energies, which are extrapolated from a Gaussian smearing of 0.2 eV. Each energy had a search for lower electronic states. rev-vdW-DF2's also tested for a magnet, and the other methods have spin only where it found one. Free molecules and solids were relaxed in rev-vdW-DF2 too, in cells and meshes of their own, and each method has one cutoff for them and the slab. Atoms count as bonded within 1.22 times the sum of their covalent radii plus 0.1 Å, and hollows of different stacking aren't told apart. Wavenumbers are with the slab held still, so by the reduced mass the stretch of a bond to one of its atoms is too low, by up to about half where that atom is much the lighter.", "search": "The learned potential PET-MAD relaxed 112 starts, which were made by docking it at random sites. It then tried 64 changes to the lowest. Another learned potential relaxed 144 more starts. DFT relaxed 2 of the proposed structures.", "known_errors": ["Against 9 binding energies of H, O and small molecules on Ru, Rh and Ir, derived from measurements, the mean absolute error was 0.33 eV (29% of the mean size) in rev-vdW-DF2, 0.49 (43%) in r²SCAN+rVV10, 0.33 (29%) in optB88-vdW and 0.29 (25%) in RPBE. In rev-vdW-DF2, all of them were too strong. RPBE's error is mostly that of NH₃ and two alkanes, which it binds too weakly or not at all. In rev-vdW-DF2, 7 differences between them of over 0.2 eV (0.61 on average) were 25% off, and 100% had the right sign. So rev-vdW-DF2 missed our pass mark (0.2 eV and 25%, with differences under 50% off and 85% right in sign). Trends between faces are barely tested. No measured case had a halogen, a precursor or a large ligand, or was on Mo or a compound.", "A random 75 early fragments were searched again, about three times as hard and from another seed. In rev-vdW-DF2 that found a state over 0.1 eV lower (3% of a mean formation energy) in 6 of them, by at most 0.8 eV. The larger ones among them had had about 50 to 65 starts on PET-MAD, where later ones have 112."], "formation_energy_eV": {"reaction": "2 CH4(g) + NH3(g) → CHCHNH2* + 3.5 H2(g)", "rev-vdW-DF2": 0.51, "r²SCAN+rVV10": 0.67, "optB88-vdW": 0.41, "RPBE": 1.57, "range": "1.16 eV, 147% of their mean size (0.26 eV without RPBE)", "signs": "agree"}, "in_rev-vdW-DF2": {"bonded": "C to 2 Al; C to 1 Al; N to 1 Al", "bonds_to_the_slab_Å": {"C1–Al(s)": [2.01, 2.06], "C3–Al(s)": [2.09], "N5–Al(s)": [2.0]}, "own_bonds_Å": {"C1–H2": 1.11, "C1–C3": 1.53, "C3–H4": 1.1, "C3–N5": 1.53, "N5–H6": 1.03, "N5–H7": 1.03}, "bader_charge_e": -2.13, "bader_charges_e": {"C1": -1.28, "H2": -0.01, "C3": -0.34, "H4": -0.0, "N5": -1.21, "H6": 0.36, "H7": 0.36}, "work_function_eV": {"clean": 4.22, "with_it": 3.72}, "largest_move_of_a_slab_atom_Å": 0.22, "poses_and_their_eV_above_it_on_the_structures_mesh": [["C to 2 Al; C to 1 Al; N to 1 Al", 0.0], ["C to 1 Al; N to 1 Al", 0.72]], "structure_Å": "C1 0.00 0.00 1.49; H2 -0.47 0.38 2.42; C3 1.08 -1.05 1.75; H4 0.89 -1.59 2.69; N5 2.44 -0.36 1.88; H6 3.15 -1.00 2.27; H7 2.38 0.46 2.50; Al(s) 0.37 1.46 0.09; Al(s) -1.20 -0.72 0.05; Al(s) 1.22 -2.29 0.07; Al(s) 2.87 0.03 -0.03"}, "run_times": ["a search for a fragment's poses with the learned potential PET-MAD (91 atoms): 627 s on 16 vCPUs (Intel Xeon).", "relaxations with a learned potential, and not DFT (91 atoms): 22 s on one shared H100.", "rev-vdW-DF2 relaxation of a slab, 3 runs (84 to 91 atoms): 53 to 70 s each on 16 vCPUs (AMD EPYC, Intel Xeon).", "rev-vdW-DF2 single point on a slab, with a search for lower electronic states, 3 runs (84 to 91 atoms): 25 to 516 s each on 16 vCPUs (AMD EPYC, Intel Xeon).", "r²SCAN+rVV10 single point on a slab, with a search for lower electronic states, 2 runs (84 to 91 atoms): 145 to 214 s each on 16 vCPUs (AMD EPYC, Intel Xeon).", "optB88-vdW single point on a slab, with a search for lower electronic states, 2 runs (84 to 91 atoms): 37 to 43 s each on 16 vCPUs (AMD EPYC).", "RPBE single point on a slab, with a search for lower electronic states, 2 runs (84 to 91 atoms): 29 to 58 s each on 16 vCPUs (AMD EPYC, Intel Xeon).", "rev-vdW-DF2 force constants of an adsorbate by finite differences in the DFT code, 2 runs (91 atoms): 438 to 448 s each on 16 vCPUs (Intel Xeon)."]}